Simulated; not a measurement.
{"formula": "Sr2Ag(BO3)2", "space_group": "C2/m", "property": "relaxed structure and formation energy", "method": {"name": "r²SCAN", "program": "dft", "known_error": "On oxides and halides in our tests, it missed measured formation enthalpies by 0.07 eV per atom and volumes by 1% on average. Its competing phases and elements may have used any of our builds. Put on one zero, their energies agreed within 0.13 meV per atom in nine of ten, but about one magnetic run in fifty ended in another state."}, "notes": ["A learned potential took the relaxation's first steps, and DFT finished it. No distortion of lower symmetry was looked for, except any that an order of spins or orbitals brings, so the crystal may be unstable against one.", "The hull is built from a list of measured and predicted phases of these elements, in the same method. Most of those were relaxed by a learned potential and then loosely by DFT, which in a few left the potential's cell as it was.", "In our tests the cohesive energies of 22 transition metals missed by 0.4 eV per atom on average, and a compound carries its elements' errors in proportion.", "A label such as O1 counts that element's sites, in the structure's order.", "Our list of phases has no other structure of this formula, so none was compared.", "Its gap is called direct or indirect in the zone of the magnetic cell, which is twice as large as the crystal's primitive cell and folds its bands.", "r²SCAN can choose the wrong magnetic order, or give one to a crystal that really has none."], "caution": "Some of these results are doubtful; see the notes after them.", "structure": {"cell": {"a": 9.93, "b": 5.082, "c": 6.097, "beta": 115.68}, "sites": [["Ag", "2a", 0, 0, 0], ["Sr", "4i", 0.1996, 0, 0.7], ["B", "4i", 0.4793, 0, 0.2474], ["O", "4i", 0.3291, 0, 0.1569], ["O", "8j", 0.0641, 0.27, 0.2985]], "relaxed_in": "r²SCAN", "before_relaxation": {"source": "a calculated one, made by putting other elements into a structure from the Materials Project or the Crystallography Open Database and relaxing it with the learned potential PET-OMat", "space_group": "C2/m", "cell": {"a": 10.272, "b": 5.111, "c": 6.205, "beta": 116.35}, "sites": [["Ag", "2a", 0, 0, 0], ["Sr", "4i", 0.2009, 0, 0.7044], ["B", "4i", 0.4859, 0, 0.2494], ["O", "4i", 0.3387, 0, 0.1564], ["O", "8j", 0.0695, 0.2699, 0.3012]]}}, "values": {"formation_energy_eV_per_atom": -2.498, "energy_above_hull_meV_per_atom": 13, "cohesive_energy_eV_per_atom": 5.76, "band_gap_eV": 0.66, "gap_is_direct": false, "least_direct_gap_eV": 0.69, "density_g_per_cm3": 4.8, "volume_Å3_per_atom": 12.6, "magnetic_order": "antiferromagnetic", "kind_of_order_is_decided_in_this_method": true, "net_moment_μB_per_formula_unit": 0.0, "dimensions_of_bonding": 3, "is_polar": false, "nearest_neighbours_Å": {"B–O": 1.35, "Ag–O": 2.14, "Sr–O": 2.51}, "neighbours": {"Ag": "6 O (4 at 2.14 and 2 at 2.98 Å) [AgO₄ square, angles 80 to 100°; 4 more O at 3.41 Å]", "Sr": "9 O at 2.51 to 2.96 Å", "B": "3 O (1 at 1.35 and 2 at 1.39 Å)", "O1": "1 B at 1.35 Å, 3 Sr (1 at 2.51 and 2 at 2.74 Å) and 1 Ag at 2.98 Å", "O2": "1 B at 1.39 Å, 1 Ag at 2.14 Å (B–O–Ag 115°) and 3 Sr (1 at 2.61, 1 at 2.62 and 1 at 2.96 Å)"}, "shortest_distances_of_other_pairs_Å": {"Ag–B": 3.01, "Sr–B": 3.06, "Ag–Sr": 3.23, "Sr–Sr": 3.64}, "lowest_mixture_of_other_formulas": [{"formula": "SrB2O4", "space_group": "P2_1/c", "share_of_atoms": 0.398, "formation_energy_eV_per_atom": -2.923, "structure_is_by_analogy": true}, {"formula": "Sr3(BO3)2", "space_group": "R-3c", "share_of_atoms": 0.375, "formation_energy_eV_per_atom": -3.097, "structure_is_from": "the Materials Project"}, {"formula": "SrAg2O4", "space_group": "I4_1/a", "share_of_atoms": 0.159, "formation_energy_eV_per_atom": -1.11, "structure_is_by_analogy": true}, {"formula": "Ag2O", "space_group": "Pn-3m", "share_of_atoms": 0.068, "formation_energy_eV_per_atom": -0.148, "structure_is_from": "the Materials Project"}], "energy_above_that_mixture_meV_per_atom": 13}, "notes_on_the_results": {"notes": ["Through its 6 O, Ag shares faces with 2 Sr, edges with 6 Sr, and corners with 6 B. Through its 9 O, Sr shares faces with 1 Ag and 1 Sr, edges with 3 Ag, 4 Sr and 3 B, and corners with 6 Sr and 3 B. Through its 3 O, B shares edges with 3 Sr, and corners with 3 Ag and 3 Sr.", "The formation energy is relative to fcc Ag, fcc Sr (ferromagnetic in r²SCAN, unlike the real metal; the moments lower that metal by about 8 meV per Sr atom), α-rhombohedral B and O₂ molecules.", "The SrB₂O₄ in the mixture lies 7 meV per atom below a measured form, which is in space group Pbcn (COD 2004652).", "Without a U, the gap in r²SCAN of a compound with moments on an open d shell can be several times too narrow."]}, "run_times": {"relaxation_and_ground_state": ["r²SCAN single point, 6 runs (11 atoms): from 6 s (72 k-points, spin-polarised) to 14 s (700 k-points) on 4 vCPUs (AMD EPYC), summing to 58 s.", "r²SCAN single point, 9 runs (spin-polarised): from 8 s (11 atoms, 196 k-points, light settings) to 18 s (22 atoms, 144 k-points) on 16 vCPUs (AMD EPYC), summing to 99 s.", "r²SCAN relaxation (11 atoms, 288 k-points, 6 steps): 17 s on 4 vCPUs (AMD EPYC 9R45).", "r²SCAN relaxation (22 atoms, 72 k-points, spin-polarised, 4 steps): 15 s on 16 vCPUs (AMD EPYC).", "r²SCAN relaxation (22 atoms, 72 k-points, spin-polarised, 5 steps): 2.6 min on 32 vCPUs (AMD EPYC).", "r²SCAN single point, 2 runs (22 atoms, 144 k-points, spin-polarised): 2.5 min each on 16 vCPUs (AMD EPYC).", "r²SCAN single point with band energies, 3 runs (22 atoms, 144 k-points, spin-polarised): from 27 s (bands at 45 k-points) to 55 s (bands at 281 k-points) on 16 vCPUs (AMD EPYC), summing to 2.0 min.", "Together these used 3.8 vCPU-hours."]}}